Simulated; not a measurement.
{"formula": "La4Ni2Cu", "space_group": "Cc", "property": "relaxed structure and formation energy", "method": {"name": "r²SCAN", "program": "dft", "known_error": "On alloys and other crystals with few anions or none in our tests, it missed measured formation enthalpies by 0.05 eV per atom and volumes by 1.5% on average. Its competing phases and elements may have used any of our builds. Put on one zero, their energies agreed within 0.13 meV per atom in nine of ten, but about one magnetic run in fifty ended in another state."}, "notes": ["A learned potential took the relaxation's first steps, and DFT finished it. No distortion of lower symmetry was looked for, except any that an order of spins or orbitals brings, so the crystal may be unstable against one.", "The hull is built from a list of measured and predicted phases of these elements, in the same method. Most of those were relaxed by a learned potential and then loosely by DFT, which in a few left the potential's cell as it was.", "In our tests the cohesive energies of 22 transition metals missed by 0.4 eV per atom on average, and a compound carries its elements' errors in proportion.", "The states at the Fermi level are averaged over about 0.1 eV.", "A label such as La1 counts that element's sites, in the structure's order.", "The formation energy is relative to double hcp La, ferromagnetic fcc Ni and fcc Cu.", "Our list of phases has no other structure of this formula, so none was compared."], "values": {"formation_energy_eV_per_atom": -0.178, "energy_above_hull_meV_per_atom": 37, "cohesive_energy_eV_per_atom": 4.31, "band_gap_eV": 0.0, "states_at_fermi_level_per_eV_per_atom": 0.81, "unenhanced_sommerfeld_coefficient_mJ_per_K2_per_mol_of_atoms": 1.91, "density_g_per_cm3": 6.82, "volume_Å3_per_atom": 25.61, "magnetic_order": "none", "dimensions_of_bonding": 3, "is_polar": true, "nearest_neighbours_Å": {"Ni–Cu": 2.61, "La–Ni": 2.63}, "neighbours": {"La1": "4 Ni at 2.69 to 3.20 Å, 2 Cu at 2.92 and 3.26 Å and 7 La at 3.55 to 3.76 Å", "La2": "3 Ni (1 at 2.75, 1 at 2.95 and 1 at 2.96 Å), 2 Cu at 3.19 and 3.35 Å and 9 La at 3.57 to 4.19 Å", "La3": "3 Ni (1 at 2.84, 1 at 2.91 and 1 at 3.13 Å), 2 Cu at 3.24 and 3.41 Å and 8 La at 3.57 to 4.03 Å [1 more Ni at 3.74 Å]", "La4": "3 Ni (1 at 2.63, 1 at 3.00 and 1 at 3.10 Å), 1 Cu at 2.89 Å and 8 La at 3.55 to 4.03 Å [1 more Cu at 3.54 Å]", "Ni1": "7 La at 2.69 to 3.13 Å and 1 Cu at 3.38 Å", "Ni2": "1 Cu at 2.61 Å and 6 La at 2.63 to 3.20 Å", "Cu": "2 Ni at 2.61 and 3.38 Å and 7 La at 2.89 to 3.41 Å"}, "lowest_mixture_of_other_formulas": [{"formula": "La7Ni3", "space_group": "P6_3mc", "share_of_atoms": 0.536, "formation_energy_eV_per_atom": -0.2, "structure_is_from": "the Materials Project"}, {"formula": "LaNi", "space_group": "Cmcm", "share_of_atoms": 0.25, "formation_energy_eV_per_atom": -0.264, "structure_is_from": "the Materials Project"}, {"formula": "LaCu2", "space_group": "P6/mmm", "share_of_atoms": 0.214, "formation_energy_eV_per_atom": -0.195, "structure_is_from": "the Materials Project"}], "energy_above_that_mixture_meV_per_atom": 37}, "structure": {"cell": {"a": 8.61, "b": 14.539, "c": 7.115, "beta": 126.4}, "sites": [["La", "4a", 0, 0.0278, 0], ["La", "4a", 0.0238, 0.4637, 0.8188], ["La", "4a", 0.0586, 0.2742, 0.1616], ["La", "4a", 0.1971, 0.1882, 0.7735], ["Ni", "4a", 0.2603, 0.0922, 0.4346], ["Ni", "4a", 0.3367, 0.3504, 0.0969], ["Cu", "4a", 0.2918, 0.3692, 0.7031]], "relaxed_in": "r²SCAN", "before_relaxation": {"source": "a calculated one from the Alexandria database", "space_group": "Cc", "cell": {"a": 8.669, "b": 14.537, "c": 7.105, "beta": 126.38}, "sites": [["La", "4a", 0, 0.0278, 0], ["La", "4a", 0.0269, 0.4645, 0.835], ["La", "4a", 0.0763, 0.2712, 0.1862], ["La", "4a", 0.2231, 0.1861, 0.804], ["Ni", "4a", 0.2698, 0.0914, 0.4537], ["Ni", "4a", 0.3495, 0.3475, 0.1132], ["Cu", "4a", 0.2813, 0.3701, 0.6973]]}}, "notes_on_the_results": {"notes": ["No lower state came from starting with parallel or opposed spins."]}, "run_times": {"relaxation_and_ground_state": ["The learned potential PET-OMat, first guess at the structure, which DFT may not use (14 atoms): 8 s on 4 vCPUs (Intel Xeon).", "r²SCAN single point, 2 runs (14 atoms): 34 s (90 k-points, light settings) and 77 s (36 k-points, spin-polarised) on 4 vCPUs (AMD EPYC).", "r²SCAN single point, 12 runs (14 atoms): from 17 s to 48 s (both of those: 90 k-points, spin-polarised, light settings) on 16 vCPUs, summing to 6.1 min.", "r²SCAN relaxation (14 atoms, 120 k-points, 7 steps): 50 s on 16 vCPUs (AMD EPYC).", "r²SCAN single point with band energies (14 atoms, 150 k-points, bands at 173 k-points): 2.1 min on 16 vCPUs (Intel Xeon).", "Together these used 2.5 vCPU-hours."]}}